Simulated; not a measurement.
{"conductor": "MoP (WC type)", "space_group": "P-6m2 (187)", "shape": "a free-standing wire along [2-1-10]", "atoms_in_the_bare_cut's_repeat": "Mo32P32", "nominal_diameter_nm_at_r²SCAN's_lattice": 1.91, "series": ["The wires of MoP (WC type) along [2-1-10]"], "about": "The ballistic conductance counts the channels that are open along the current, with the atoms at rest. It's the most that this perfect periodic structure could pass, with ideal contacts, and isn't a resistivity: a real line conducts far less once it's longer than a mean free path, and roughness can scatter its surface's states most.", "method": "Plane-wave PAW DFT in VASP, in r²SCAN, PBEsol and RPBE, at 450 eV, with the datasets P and Mo_pv, about 11 Å of vacuum and no dipole correction. The structure is r²SCAN's, and in PBEsol and RPBE it's scaled evenly to that method's own bulk volume, without being relaxed again. The self-consistent run, which gives the work function, has a Gaussian smearing of 0.06 eV, and k-points that span 60 Å or more. In its fixed potential we took the bands and their slopes at 60 k-points in r²SCAN, on a mesh that is 3 times as fine near the Fermi level. Our own script then continued each level linearly across its cell of that mesh, found the chemical potential at 300 K, and averaged the number of open channels over the electrons' energies. The bulk's values are calculated likewise, along the same direction. The nominal diameter and cross-section are those of a cylinder that holds the conductor's atoms at the bulk's mean volume for an atom. The excess energy is at 0 K, over as much of the bulk crystal as its atoms make. 1 fΩ m² is 10⁻¹⁵ Ω m², and one quantum is 77.5 µS.", "structure_found_by": "Of the round cuts of about this diameter through the crystal, we took the one that breaks the fewest bonds for its girth and keeps near the formula, by a count of bonds and not by DFT. It keeps r²SCAN's bulk lattice along its axis, in the shortest repeat. PBEsol relaxed all its atoms, both as cut and from a shaken start with no symmetry. The shaken one ended no lower, to within 16 meV, so r²SCAN then relaxed the other. Longer repeats and other packings weren't searched, so it needn't be the lowest form, and a real wire might reconstruct or break up. r²SCAN's relaxation has 0.1 eV of smearing, and k-points that span 40 Å or more. With those it also tried a start with parallel moments and one with mixed signs. The cell is 0.160 eV lower with moments, so it was relaxed again with them, and the other methods start from those. Each method's final run also started from larger moments, whose state is taken, with no further relaxation, if it's over 3 meV lower. Another magnetic order may be lower still.", "tests": "Our sums gave free electrons' exact conductance within 1% in one, two and three dimensions, but they can miscount at a node or a small gap, usually upwards, unless the mesh there is very fine. Several metals' bulk conductances are within about 1% of those that a second code, our DFT code, gave by another method, and CoSi's and CuAl2's within 3%. A finer mesh moved most tested bulks' by at most about 1%. In six wires, of Cu, Ru, Mo, NiAl, CoSi and NbAs, a cutoff of 600 eV, 5 Å more vacuum or denser k-points in the self-consistent run moved r²SCAN's conductance by at most 1.3%, its excess energy by 0.2% and its work function by 0.09 eV (2%). Two other settings matter more. ", "lab_check": "The conductance hasn't been checked against measurements. The work functions missed our check, on 24 clean faces of ten elements, in films of 1.5 nm or more, against Derry, Kern and Worth's recommended values (as arXiv:1902.07811 quotes them). On average r²SCAN's were 0.28 eV (5.9%) off, PBEsol's 0.20 eV (4.2%) and RPBE's 0.41 eV (8.7%), mostly too low, where our mark was 5%. Their changes between faces were 38 to 43% off, against a mark of 35%, though about 89% had the right sign.", "doubts": ["Some of these results are doubtful; see the notes after them."], "results": {"r²SCAN": {"ballistic_conductance_along": {"[2-1-10]": {"in_quanta_of_2e2_over_h": 15.4, "per_area_of_the_cross_section_per_fOhm_m2": 0.417, "the_bulk's_per_fOhm_m2": 0.6, "over_the_bulk's": 0.696, "quanta_with_the_chemical_potential_shifted_by_eV": {"-0.2": 14.8, "-0.1": 14.8, "+0.1": 16.4, "+0.2": 16.2}, "percent_in_the_up_spin": 50, "conductivity_over_the_bulk's_if_all_states_had_one_lifetime": 0.342}}, "density_of_states_at_the_chemical_potential_per_eV_and_atom_of_the_conductor": 0.526, "the_bulk's_density_of_states": 0.369, "work_function_eV": 4.5, "excess_energy_eV_per_atom": 0.454, "excess_energy_per_nominal_surface_J_m2": 2.4, "moments_in_the_atoms'_spheres_muB": {"least": -0.38, "most": 1.0, "sum": 2.87}}, "PBEsol": {"lengths_scaled_by": 0.993, "ballistic_conductance_along": {"[2-1-10]": {"in_quanta_of_2e2_over_h": 15.6, "per_area_of_the_cross_section_per_fOhm_m2": 0.43, "the_bulk's_per_fOhm_m2": 0.628, "over_the_bulk's": 0.685, "quanta_with_the_chemical_potential_shifted_by_eV": {"-0.2": 15.4, "-0.1": 15.1, "+0.1": 15.6, "+0.2": 16.4}, "percent_in_the_up_spin": 50, "conductivity_over_the_bulk's_if_all_states_had_one_lifetime": 0.308}}, "density_of_states_at_the_chemical_potential_per_eV_and_atom_of_the_conductor": 0.682, "the_bulk's_density_of_states": 0.384, "work_function_eV": 4.55, "excess_energy_eV_per_atom": 0.484, "excess_energy_per_nominal_surface_J_m2": 2.6, "moments_in_the_atoms'_spheres_muB": {"least": -0.03, "most": 0.47, "sum": 0.88}}, "RPBE": {"lengths_scaled_by": 1.0061, "ballistic_conductance_along": {"[2-1-10]": {"in_quanta_of_2e2_over_h": 15.2, "per_area_of_the_cross_section_per_fOhm_m2": 0.409, "the_bulk's_per_fOhm_m2": 0.604, "over_the_bulk's": 0.677, "quanta_with_the_chemical_potential_shifted_by_eV": {"-0.2": 14.8, "-0.1": 15.1, "+0.1": 15.7, "+0.2": 16.5}, "percent_in_the_up_spin": 51, "conductivity_over_the_bulk's_if_all_states_had_one_lifetime": 0.313}}, "density_of_states_at_the_chemical_potential_per_eV_and_atom_of_the_conductor": 0.693, "the_bulk's_density_of_states": 0.408, "work_function_eV": 4.35, "excess_energy_eV_per_atom": 0.391, "excess_energy_per_nominal_surface_J_m2": 2.05, "moments_in_the_atoms'_spheres_muB": {"least": -0.08, "most": 0.71, "sum": 1.29}}}, "agreement_on_the_conductance_per_area": {"[2-1-10]": {"range_across_methods_as_percent_of_their_mean": 5, "it_is": "below the bulk's in every method"}}, "inside_the_wire": {"about": "In r²SCAN. The shares of the conductance along [2-1-10] weigh each state by its projections on the atoms' spheres, which favour d orbitals.", "a_bond_joins_atoms_of_the_ideal_cut_within_A": 2.94, "percent_of_the_bulk's_bonds_lost": 12, "mean_change_in_a_bond's_length_percent": -0.5, "widest_distance_across_between_nuclei_A": 18.4, "percent_of_atoms_that_lost_a_bond": 38, "percent_of_the_conductance_on_those": 44}, "structure_in_r²SCAN": {"repeat_A": [[3.2359, 0.0, 0.0]], "currents'_directions": {"[2-1-10]": [1.0, 0.0, 0.0]}, "atoms_A": [["P", 1.618, 8.165, 13.32], ["Mo", 0.0, 6.591, 12.391], ["Mo", 0.0, 9.761, 12.396], ["P", 1.618, 4.999, 13.32], ["Mo", 1.618, 6.601, 15.189], ["P", 0.0, 8.178, 10.533], ["Mo", 1.618, 9.78, 15.163], ["P", 0.0, 5.011, 10.522], ["Mo", 1.618, 6.613, 9.611], ["P", 0.0, 8.208, 16.1], ["Mo", 0.0, 3.424, 12.396], ["P", 1.618, 11.368, 13.326], ["Mo", 1.618, 9.777, 9.63], ["P", 0.0, 4.998, 16.12], ["Mo", 1.618, 3.429, 15.183], ["P", 0.0, 11.35, 10.539], ["Mo", 1.618, 3.442, 9.566], ["P", 0.0, 11.404, 16.065], ["Mo", 0.0, 6.638, 17.958], ["P", 1.618, 8.21, 7.727], ["Mo", 0.0, 12.919, 12.394], ["P", 1.618, 1.832, 13.322], ["Mo", 0.0, 9.829, 17.914], ["P", 1.618, 5.039, 7.734], ["Mo", 1.618, 12.971, 15.153], ["P", 0.0, 1.858, 10.533], ["P", 1.618, 8.243, 18.833], ["Mo", 0.0, 6.622, 6.767], ["Mo", 1.618, 12.972, 9.638], ["P", 0.0, 1.853, 16.131], ["Mo", 0.0, 3.458, 17.986], ["P", 1.618, 11.403, 7.784], ["Mo", 0.0, 9.84, 6.805], ["P", 1.618, 5.063, 18.88], ["Mo", 0.0, 0.214, 12.399], ["P", 1.618, 14.536, 13.292], ["Mo", 0.0, 3.465, 6.954], ["P", 1.618, 11.609, 18.915], ["Mo", 1.618, 0.24, 15.193], ["P", 0.0, 14.581, 10.549], ["Mo", 0.0, 12.96, 17.769], ["P", 1.618, 1.799, 7.668], ["Mo", 1.618, 0.33, 9.66], ["P", 0.0, 14.763, 16.169], ["Mo", 1.618, 6.676, 20.68], ["P", 0.0, 8.258, 4.847], ["Mo", 0.0, 13.02, 7.083], ["P", 1.618, 1.801, 18.979], ["Mo", 1.618, 9.808, 20.518], ["P", 0.0, 4.892, 4.95], ["Mo", 0.0, 15.995, 12.418], ["P", 1.618, -1.379, 13.355], ["Mo", 0.0, 0.354, 17.917], ["P", 1.618, 14.707, 7.806], ["Mo", 1.618, 3.562, 20.619], ["P", 0.0, 11.622, 5.039], ["Mo", 1.618, 6.587, 4.305], ["P", 0.0, 8.425, 21.548], ["Mo", 1.618, 16.05, 14.973], ["P", 0.0, -1.237, 10.442], ["Mo", 1.618, 9.946, 4.348], ["P", 0.0, 4.967, 21.605], ["Mo", 1.618, 16.055, 9.888], ["P", 0.0, -1.255, 16.249]], "their_moments_muB": [0.0, -0.01, -0.02, 0.0, 0.0, 0.0, -0.02, 0.0, 0.03, 0.0, -0.02, 0.0, 0.04, 0.0, 0.01, 0.0, -0.07, 0.0, 0.01, 0.0, -0.04, 0.0, 0.0, 0.01, -0.06, 0.0, 0.0, -0.04, 0.1, 0.0, 0.02, -0.02, 0.07, 0.0, -0.01, 0.01, -0.37, 0.0, 0.03, -0.02, 0.03, 0.02, -0.01, 0.01, 0.0, -0.04, 0.43, -0.01, 0.05, -0.02, -0.05, 0.01, 0.15, -0.02, 0.03, -0.02, 0.97, 0.0, -0.17, 0.0, 1.0, 0.0, 0.64, 0.0]}, "notes_on_the_results": {"doubts": ["It has moments in r²SCAN, unlike the bulk in these runs. r²SCAN tends to overestimate a metal's moments, so they may be too large or spurious."]}, "run_times": ["r²SCAN relaxation of a bulk crystal, in VASP, 2 runs (2 atoms): 23 to 80 s each on 16 vCPUs (AMD EPYC).", "r²SCAN bands of a bulk crystal, in VASP (2 atoms): 307 s on 16 vCPUs (AMD EPYC).", "PBEsol relaxation of a bulk crystal, in VASP, 2 runs (2 atoms): 12 to 25 s each on 16 vCPUs (AMD EPYC).", "PBEsol bands of a bulk crystal, in VASP (2 atoms): 85 s on 16 vCPUs (Intel Xeon).", "RPBE relaxation of a bulk crystal, in VASP, 2 runs (2 atoms): 9 to 28 s each on 16 vCPUs (AMD EPYC).", "RPBE bands of a bulk crystal, in VASP (2 atoms): 112 s on 16 vCPUs (AMD EPYC).", "PBEsol relaxation of a wire, in VASP, 2 runs (64 atoms): 8,464 to 9,629 s each on 32 vCPUs (AMD EPYC).", "r²SCAN relaxation of a wire, in VASP, 2 runs (64 atoms): 5,046 to 9,359 s each on 32 vCPUs (AMD EPYC).", "r²SCAN single point of a wire, in VASP, 3 runs (64 atoms): 5,925 to 14,238 s each on 32 vCPUs (AMD EPYC).", "r²SCAN relaxation of a wire, in VASP, which ended unfinished (64 atoms): 11,820 s on 32 vCPUs (AMD EPYC).", "r²SCAN bands of a wire, in VASP (64 atoms): 37,026 s on 32 vCPUs (AMD EPYC).", "r²SCAN single point of a bulk crystal, in VASP (2 atoms): 185 s on 16 vCPUs (AMD EPYC).", "PBEsol bands of a wire, in VASP (64 atoms): 22,787 s on 32 vCPUs (AMD EPYC).", "PBEsol single point of a wire, in VASP (64 atoms): 6,900 s on 32 vCPUs (Intel Xeon).", "PBEsol single point of a bulk crystal, in VASP (2 atoms): 50 s on 16 vCPUs (AMD EPYC).", "RPBE bands of a wire, in VASP (64 atoms): 17,409 s on 32 vCPUs (Intel Xeon).", "RPBE single point of a wire, in VASP (64 atoms): 11,323 s on 32 vCPUs (AMD EPYC).", "RPBE single point of a bulk crystal, in VASP (2 atoms): 75 s on 16 vCPUs (AMD EPYC)."]}